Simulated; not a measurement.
{"formula": "YGaS3", "space_group": "Ama2", "property": "band gap", "method": {"name": "HSE06, without phonons or spin–orbit coupling, but for the values that name the coupling", "program": "dft", "known_error": "In our tests on 150 semiconductors to which it gave 1 to 4 eV, HSE06 missed the measured gap by 0.3 eV on average, and was up to about 1 eV too narrow in ionic ones."}, "structure": {"cell": {"a": 3.861, "b": 20.722, "c": 6.328}, "sites": [["Y", "4b", 0.25, 0.1698, 0], ["Ga", "4b", 0.25, 0.3834, 0.0646], ["S", "4b", 0.25, 0.0713, 0.7063], ["S", "4b", 0.25, 0.2822, 0.2301], ["S", "4b", 0.25, 0.39, 0.7133]], "relaxed_in": "r²SCAN+rVV10", "starting_structure": "a calculated one from the Alexandria database"}, "values": {"band_gap_eV": 2.84, "gap_type": "direct", "valence_top_at": "Γ", "conduction_bottom_at": "Γ", "least_direct_gap_eV": 2.84, "band_gap_with_spin_orbit_eV": 2.83}, "ground_state": {"method": "r²SCAN+rVV10", "program": "dft", "energy_above_hull_meV_per_atom": 63, "band_gap_eV": 2.21, "magnetic_order": "none"}, "notes_on_the_results": {"notes": ["The gap with spin–orbit coupling is HSE06's, less the 0.01 eV that the coupling takes from the gap in r²SCAN on this structure."]}, "run_times": {"this_property": ["HSE06 single point with band energies (10 atoms, 36 k-points, bands at 2 k-points): 23 s on 16 vCPUs (AMD EPYC).", "r²SCAN single point, 2 runs (10 atoms): 8 s (36 k-points) and 15 s (144 k-points) on 4 vCPUs (AMD EPYC).", "r²SCAN single point with band energies, 2 runs (10 atoms, 36 k-points): 12 s (bands at 9 k-points) and 25 s (bands at 61 k-points) on 4 vCPUs (AMD EPYC).", "r²SCAN+SOC single point with band energies (10 atoms, 36 k-points, with a search for the band edges over many further k-points): 31 s on 16 vCPUs (AMD EPYC).", "Together these used 18 vCPU-minutes.", "Of these, the runs added for a study of the band edges with spin–orbit coupling (methods run: r²SCAN, r²SCAN+SOC) used 12 vCPU-minutes.", "A calculation may also rest on runs that weren't added for it."]}}